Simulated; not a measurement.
{"formula": "Np2Ti2O5S2", "space_group": "I4/mmm", "property": "Mössbauer parameters", "of": {"nucleus": "237Np"}, "method": {"name": "r²SCAN", "program": "dft", "known_error": "In our tests its isomer shifts missed 6 measured ones by 6 mm/s on average, of a range of 92."}, "notes": ["The parameters are for atoms at rest. They are calculated with harder PAW data than usual. Velocities are for the γ ray of 59.54 keV. The coupling is eQVzz, for the ground level's tabulated quadrupole moment Q of +3886 mb (Stone, IAEA, INDC(NDS)-0833, 2021).", "The isomer shift is against NpAl₂, from the density at the nucleus by a straight line that is fitted to the measured shifts of 6 sites. So few sites, of which only one is in a metal, make the known error itself unsure. The one of Np(VI) was missed by 16 mm/s when it was left out of the fit. We haven't compared this nucleus's calculated couplings with measured ones.", "Spin–orbit coupling is left out, which can move the gradients at and beside Np. In our tests it moved some heavy elements' by next to nothing, and Bi's in Bi₂Se₃ by over half.", "The gradients are those of the magnetic state, whose order, uneven filling of the orbitals or slight distortion can give a site a gradient or an asymmetry that the structure's symmetry forbids.", "The remaining notes are on the crystal's structure and ground state.", "A partly filled 5f shell has several states in r²SCAN, and a calculation can end in one that is up to 0.1 eV per atom above the lowest, with another gap and another ranking of the magnetic orders.", "The ground state's moments on neptunium are the spins alone, without the orbital moments that spin–orbit coupling brings. The real moments on neptunium, and their order, may be quite different, or they may vanish.", "r²SCAN puts the filled 5f levels of neptunium too high and the empty ones too low, so the real gap may be much wider than r²SCAN's, as it was by 1.5 to 2 eV in our tests of three dioxides.", "r²SCAN can choose the wrong magnetic order, or give one to a crystal that really has none."], "caution": "The crystal's structure or ground state is in some doubt; see the notes after the results.", "values": {"sites": {"Np": {"isomer_shift_mm_per_s": 22, "quadrupole_coupling_mm_per_s": null}}}, "structure": {"cell": {"a": 3.854, "c": 23.021}, "sites": [["Np", "4e", 0, 0, 0.335], ["Ti", "4e", 0, 0, 0.0781], ["O", "2a", 0, 0, 0], ["O", "8g", 0, 0.5, 0.0975], ["S", "4e", 0, 0, 0.204]], "relaxed_in": "r²SCAN", "starting_structure": "a calculated one from the Alexandria database"}, "ground_state": {"method": "r²SCAN", "program": "dft", "energy_above_hull_meV_per_atom": 0, "magnetic_order": "ferromagnetic", "kind_of_order_is_decided_in_this_method": false}, "notes_on_the_results": {"notes": ["At Np the calculation gives a quadrupole coupling eQVzz of +19.18 mm/s, from Vzz = +9.80 along c and η = 0.18, with Vzz in 10²¹ V/m².", "No quadrupole coupling is given as a value, since the f shell may be partly filled, and this calculation can't be relied on for which of its orbitals are filled.", "No hyperfine field is given, since at Np it usually comes mostly from the 5f electrons' orbital moment, which needs spin–orbit coupling.", "The remaining notes are on the crystal's structure and ground state.", "The magnetic order is undecided, since the lowest states are too close to rank with confidence.", "A distortion to a lower symmetry strains the crystal by up to 0.6% and shifts atoms by up to 0.03 Å, which is averaged out in the structure that is given."]}, "run_times": {"this_property": ["r²SCAN single point with electric field gradients, 2 runs (22 atoms, spin-polarised, 800 eV cutoff): 7.7 min (315 k-points) and 27 min (720 k-points) on 16 vCPUs."]}}